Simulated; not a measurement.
{"formula": "SrTe", "space_group": "Fm-3m", "property": "the elastic constants, and the bulk, shear and Young's moduli", "method": {"name": "small strains, starting from the crystal as relaxed in BEEF-vdW", "program": "VASP 6.6.1", "run_in": "BEEF-vdW", "as_run": ["VASP strained the relaxed crystal, in BEEF-vdW."], "in_general": "The cell is strained slightly along each independent direction, its atoms are relaxed, and the elastic constants are read from the stresses, in the ground state's own method and magnetic order. The moduli are Hill's means for a dense polycrystal at 0 K. They say how a perfect crystal gives at first, and nothing of when it yields or breaks. Our DFT code, VASP or ABINIT gives the forces and stresses, and our own scripts fit the constants to them. Outside our DFT code they also relax the atoms, and they correct VASP's stress for its cutoff."}, "notes": ["VASP strained the relaxed crystal, in BEEF-vdW."], "structure": {"cell": {"a": 6.773}, "sites": [["Sr", "4a", 0, 0, 0], ["Te", "4b", 0.5, 0.5, 0.5]], "relaxed_in": "BEEF-vdW", "starting_structure": "a calculated one from the Materials Project"}, "values": {"bulk_modulus_in_GPa": 31, "shear_modulus_in_GPa": 20, "Young's_modulus_in_GPa": 49}, "notes_on_the_results": {"notes": ["Elastic constants in GPa (atoms relaxed under strains of about 1%): C₁₁ = 71.0, C₁₂ = 10.5, C₄₄ = 15.1.", "A polycrystal, by Hill's mean: bulk modulus 30.7 GPa, shear modulus 20.0 GPa, Young's modulus 49.3 GPa, Poisson's ratio 0.23."]}, "run_times": {"this_calculation": ["The learned potential PET-OMat, finite-difference Hessian to precondition DFT's relaxation, 2 runs (2 atoms): 1 s each on 4 vCPUs (AMD EPYC).", "VASP, BEEF-vdW relaxation in a fixed cell for the elastic constants, 2 runs (2 atoms, 6×6×6 k-mesh, 1 step): 25 to 30 s each on 16 vCPUs.", "Together these used 15 vCPU-minutes."]}}